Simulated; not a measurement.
{"film": "amorphous In–Ga–Zn oxide (In:Ga:Zn = 3:1:2)", "defect": "one added H", "method": "Plane-wave PAW DFT in VASP 6.6.1, with the potentials In_d, Ga_d_GW, Zn, O and H, at 450 eV, in a periodic amorphous cell of about 72 metal atoms, made self-consistent at the one k-point (¼, ¼, ¼). Each run begins with a rough one in PBEsol, which in a charged cell gives a BRMIX warning, as it starts from neutral atoms. Every run is a single point at a structure that r²SCAN relaxed in our DFT code, in a cell that a learned potential had quenched. A defect's structure is a minimum from a search about one site. It needn't be the lowest there, nor its charge the stable one. The cell has one defect for about 100 O, and a uniform background cancels any charge. Its O are matched to the perfect film's by the least movement, which also names any vacant site, and a distance from the defect is from the nearest of that site and its H. r²SCAN and LAK are meta-GGAs, and HSE06 is a screened hybrid. A shift is a core electron's binding energy, as XPS sees it, less its element's mean in the perfect cell. An initial-state shift has no hole, and is that of the depth of r²SCAN's 1s level, for the metals too. A shift with the hole comes from the cost in total energy of taking an electron from one atom's O 1s, In 3d, Ga 2p or Zn 2p shell and out of the cell, while the valence electrons relax, without spin, and the atoms and the other core electrons are held. That cost less the 1s level's depth is set against its mean over eight O, or two atoms of that metal, drawn at random from the perfect cell, and the difference is added to the initial-state shift. A defect's cell is aligned with the perfect one on the levels of the half of the atoms that lie furthest from the defect. The atoms described are any hydroxyl's O, the nearest metal to any H on metal and, where electrons are trapped, the nearby metal or pair of metals whose spheres gain most s electrons in r²SCAN. Beside an H, those must also match the metals that hold the electrons in our DFT code. If that leaves no O or no metal, the most changed one is added, which is that within 4 Å whose 1s level the defect moves most, up or down. In, Ga and Zn count as bonded to O within 2.65, 2.35 and 2.5 Å, and to H within 2.45, 2.2 and 2.25, and H to O within 1.3.", "film's_making": "The film is modelled by 7 cubic, periodic and stoichiometric cells of 168 atoms, with no surface and no hydrogen of their own. A learned potential cooled each from a melt, at 10 K/ps from 1,900 to 700 K, at no pressure. 1 more of this film's cells was dropped for beginning to crystallise. r²SCAN relaxed the cells to zero pressure, though a cube keeps a shear stress of about 1 GPa, and aged them: it put a vacancy (neutral, and +2) or a proton at each O, or a hydride beside each metal atom, relaxed, undid that and relaxed again, and kept any form that was over 0.04 eV lower with no O–O or metal–metal bond. A wider search can still find lower ones. A sputtered or ALD film isn't made so, and its structure may differ.", "known_errors": "An initial-state shift can have the wrong sign beside a defect: in our first 450 or so defects, r²SCAN's hole added 0.4 to 1.0 eV at a hydroxyl, and took 0.3 to 1.0 eV from a metal with trapped electrons, 0.2 ± 0.1 from a hydride's metal and 0.1 ± 0.2 from an O beside a vacancy. Beside a charged defect that was alone, with no free carriers, the shifts would be roughly 0.2 eV higher for each positive charge and lower for each negative one, which can be 100% of them, and that isn't added. The few drawn atoms leave the zero of the shifts with a hole unsure by about 0.04 eV, or 8% of a shift of 0.5 eV. In five defects' cells, a cutoff of 600 eV or four k-points moved r²SCAN's shifts by at most 0.01 eV, or 2% of their mean size. Between gases, such shifts were within about 5% of those of PySCF with all electrons, though each metal had only two or three gases. No larger cell was tried, and no second code has repeated a film.", "lab_check": "Against hydroxyls' measured O 1s shifts in eight crystalline hydroxides and oxyhydroxides, r²SCAN's were 14% (0.16 eV) off on average, mostly too small, which passes our bar of 25%. LAK's and HSE06's were 12% off. In amorphous InGaZnO₄, ZnGa₂O₄ and ZnAl₂O₄, seven separations of O 1s from a metal's line, less the same in that metal's own oxide, were 92% (0.23 eV) off in r²SCAN, which misses that bar, though the sources themselves scatter by 0.1 to 0.3 eV. The shifts of metal–metal bonds in GaSe and InSe had the right sign and were 33% too small, but are too few for a test. No shift at a vacancy or a hydride was checked.", "series": "XPS shifts: added H atoms in amorphous In–Ga–Zn oxide (In:Ga:Zn = 3:1:2)", "cell": {"name": "cell 4, site 139", "atoms_with_no_defect": "In36 Ga12 Zn24 O96", "side_Å": 12.93, "film's_density_g/cm³": 6.19}, "charge": "−1", "hydrogen_is": "H on metal", "atoms_within_4_Å_of_the_defect_or_described_below,_by_their_numbers_in_this_cell,_xyz_in_Å": "H 168: 0.00 0.00 0.00; In 32: 1.46 0.39 -0.94; Ga 47: -1.33 -0.59 1.60; Zn 59: -0.98 2.12 -0.02; O 154: -1.89 -1.39 0.03; O 91: -1.35 1.27 1.74; O 99: 0.90 2.48 -0.35; O 104: 0.30 -1.30 2.39; O 151: 2.70 -0.80 0.43; O 141: 1.27 -1.59 -2.00; O 105: -1.86 1.41 -1.73; In 6: -0.66 -2.46 -1.73; O 139: 0.84 1.17 -2.84; In 28: 2.20 -0.40 2.40; O 127: 1.64 1.69 2.50; Zn 61: 2.38 -2.44 -0.56; Zn 64: -0.99 0.52 -3.36; O 77: 0.62 -3.52 -0.07; In 29: -3.52 0.39 -0.95; O 113: 3.41 1.25 -1.05; O 166: -1.61 -1.27 -3.27; Zn 56: 0.96 3.10 -2.14; Zn 68: 1.89 3.31 1.07; In 13: -0.24 2.02 3.41", "about_this_form": ["This form came from a search for H on metal, which usually isn't the lowest at this charge: in r²SCAN a hydroxyl beside a metal–metal bond is often lower."], "atoms": [{"line": "O 1s of atom 99", "is": "the most changed O within 4 Å", "neighbours_(and_how_many_O_each_metal_has)": "Zn at 1.90 Å (4 O), Zn at 1.92 Å (4 O), Zn at 1.93 Å (4 O), In at 2.25 Å (5 O)", "from_the_defect_Å": 2.66, "in_the_perfect_film": "Zn at 1.94 Å (4 O), Zn at 1.96 Å (4 O), Zn at 1.98 Å (4 O), In at 2.13 Å (5 O)", "moved_from_there_Å": 0.23, "initial-state_shift_in_r²SCAN_eV": -0.36, "of_which_the_change_from_the_perfect_film_eV": -0.67, "shift_with_the_hole_eV": {"r²SCAN": -0.25, "LAK": -0.29, "HSE06": -0.32}}, {"line": "In 3d of atom 32", "is": "the nearest metal to an H on metal", "neighbours": "O at 2.14, 2.15, 2.20, 2.25 and 2.26 Å; H at 1.78 Å; nearest metal Zn at 3.00 Å", "from_the_defect_Å": 1.78, "in_the_perfect_film": "O at 2.10, 2.11, 2.12, 2.12 and 2.13 Å; nearest metal Zn at 2.94 Å", "moved_from_there_Å": 0.22, "initial-state_shift_in_r²SCAN_eV": -0.34, "of_which_the_change_from_the_perfect_film_eV": -0.49, "shift_with_the_hole_eV": {"r²SCAN": -0.45, "LAK": -0.46, "HSE06": -0.5}}], "other_atoms_within_4_Å": {"columns": "the atom (and its neighbours), its distance from the defect in Å, its initial-state shift in r²SCAN, and the change in that from the perfect film, in eV", "rows": ["Ga 47 (4 O and 1 H, was 5 O) 2.16 0.38 -0.02", "Zn 59 (4 O) 2.34 -0.05 -0.13", "O 154 (In3Ga) 2.35 0.01 -0.19", "O 91 (In2GaZn) 2.54 0.41 0.06", "O 104 (In3Ga) 2.73 0.51 0.13", "O 151 (In3Zn) 2.85 -0.14 -0.36", "O 141 (In3Zn) 2.86 -0.26 -0.22", "O 105 (InZn3) 2.90 0.00 -0.12", "In 6 (6 O) 3.08 -0.05 0.02", "O 139 (InGaZn2) 3.18 -0.02 -0.22", "In 28 (5 O) 3.28 0.24 -0.11", "O 127 (In2Zn2) 3.44 0.34 -0.02", "Zn 61 (5 O) 3.45 -0.47 -0.09", "Zn 64 (4 O) 3.54 -0.28 -0.09", "O 77 (In3Zn) 3.57 0.10 -0.02", "In 29 (6 O) 3.67 -0.16 -0.12", "O 113 (In2Ga) 3.78 -0.44 -0.15", "O 166 (InZn2) 3.86 -0.49 -0.04", "Zn 56 (4 O) 3.89 -0.07 -0.22", "Zn 68 (4 O) 3.96 -0.06 -0.14", "In 13 (5 O) 3.98 0.01 0.04"]}, "initial-state_shifts_in_r²SCAN_of_the_cell's_96_O": {"mean_change_from_the_perfect_film_of_the_12_within_4_Å_eV": -0.15, "greatest_eV": {"here": 1.07, "at_the_same_sites_in_the_perfect_film": 1.11}, "number_over_+0.8_eV": {"here": 1, "at_the_same_sites_in_the_perfect_film": 3}}, "rough_addition_to_the_shifts_beside_the_defect_if_it_were_alone,_with_no_background_or_free_carriers,_as_a_point_charge_in_the_film's_calculated_static_permittivity_eV": -0.18, "mean_seconds_for_one_hole_on_16_vCPUs,_with_the_last_two_starting_from_r²SCAN's_orbitals": {"the start in PBEsol": 229, "r²SCAN": 392, "LAK": 525, "HSE06": 2830}, "run_times": ["r²SCAN ground state, with core levels and field gradients, in VASP, 2 runs (168 to 169 atoms): 775 to 1,009 s each on 16 vCPUs (AMD EPYC, Intel Xeon).", "single points with a core hole in r²SCAN, then LAK, then HSE06, in VASP, 2 runs (169 atoms): 3,708 to 4,247 s each on 16 vCPUs (AMD EPYC, Intel Xeon).", "LAK ground state, with core levels and field gradients, in VASP (169 atoms): 851 s on 16 vCPUs (Intel Xeon).", "HSE06 ground state, with core levels and field gradients, in VASP (169 atoms): 2,987 s on 16 vCPUs (AMD EPYC)."]}